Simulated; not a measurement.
{"formula": "La6Sc2Mg", "space_group": "C2/m", "property": "plasma frequency and Fermi velocity", "method": {"name": "r²SCAN", "program": "The DFT code and BoltzTraP2 26.3.1", "known_error": "In our tests on 28 metals, its plasma frequencies missed the measured ones by 13% in the median and were mostly too high, most of all in the magnets Fe and FeSn, at 1.7 and 2.6 times the measured."}, "notes": ["BoltzTraP2 interpolated the bands from 1948 irreducible k-points. The sums over the Fermi surface are at 300 K, without spin–orbit coupling. The plasma frequency is Drude's, unscreened. All electrons are taken to have one mean free path λ, which isn't calculated. Correlations that make electrons heavier are left out.", "These are the figures of the magnetic order that is given, and can change much with that order."], "caution": "The crystal's structure or ground state is in some doubt; see the notes after the results.", "values": {"plasma_frequency_eV": 2.13, "rms_fermi_velocity_1e5_m_per_s": 2.1, "resistivity_times_mean_free_path_1e-16_ohm_m2": 24.5, "lowest_plasma_frequency_eV": 1.59, "highest_plasma_frequency_eV": 2.81, "resistivity_times_mean_free_path_along_best_axis_1e-16_ohm_m2": 14.6, "resistivity_times_mean_free_path_along_worst_axis_1e-16_ohm_m2": 42.1}, "structure": {"cell": {"a": 11.442, "b": 5.012, "c": 10.818, "beta": 108.12}, "sites": [["La", "4i", 0.0018, 0, 0.3398], ["La", "4i", 0.3284, 0, 0.7696], ["La", "4i", 0.3276, 0, 0.1107], ["Sc", "4i", 0.3312, 0, 0.4502], ["Mg", "2a", 0, 0, 0]], "relaxed_in": "r²SCAN", "starting_structure": "a calculated one from the Alexandria database"}, "ground_state": {"method": "r²SCAN", "program": "dft", "energy_above_hull_meV_per_atom": 63, "magnetic_order": "antiferromagnetic"}, "notes_on_the_results": {"notes": ["The plasma frequency is 2.81 eV along b, 1.79 at 12° from [101] and 1.59 at 9° from [10−1], with a root mean square of 2.13. On their own k-mesh, these sums have 1.29 states per eV and atom at the Fermi level.", "The resistivity times λ is 14.6 × 10⁻¹⁶ Ω m² along b, 33.4 at 3° from [101] and 42.1 along [10−1], with a harmonic mean of 24.5.", "The remaining notes are on the crystal's structure and ground state.", "DFT often gives a metal weak moments that the real one lacks, so this one's may not be real."]}, "run_times": {"this_property": ["r²SCAN single point with band energies, 13 runs (18 atoms, 160 k-points, spin-polarised): from 1.8 min (bands at 42 k-points) to 4.1 min (bands at 320 k-points) on 16 vCPUs (AMD EPYC), summing to 42 min.", "BoltzTraP2, band interpolation and Boltzmann transport, 5 runs (18 atoms): from 5 s (34 bands, 42 irreducible k-points) to 27 s (36 bands, 1,948 irreducible k-points) on 4 vCPUs (AMD EPYC), summing to 53 s.", "Together these used 11 vCPU-hours."]}}